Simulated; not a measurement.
{"formula": "MnNi4", "space_group": "I4/m", "property": "plasma frequency and Fermi velocity", "method": {"name": "r²SCAN", "program": "The DFT code and BoltzTraP2 26.3.1", "known_error": "In our tests on 28 metals, its plasma frequencies missed the measured ones by 13% in the median and were mostly too high, most of all in the magnets Fe and FeSn, at 1.7 and 2.6 times the measured."}, "notes": ["BoltzTraP2 interpolated the bands from 4122 irreducible k-points. The sums over the Fermi surface are at 300 K, without spin–orbit coupling. The plasma frequency is Drude's, unscreened. All electrons are taken to have one mean free path λ, which isn't calculated. Correlations that make electrons heavier are left out.", "These are the figures of the magnetic order that is given, and can change much with that order.", "The remaining notes are on the crystal's structure and ground state.", "r²SCAN can give a metal moments that are too large, or that the real one lacks, and can choose the wrong order."], "values": {"plasma_frequency_eV": 5.51, "rms_fermi_velocity_1e5_m_per_s": 4.24, "resistivity_times_mean_free_path_1e-16_ohm_m2": 9.86, "lowest_plasma_frequency_eV": 5.46, "highest_plasma_frequency_eV": 5.6, "resistivity_times_mean_free_path_along_best_axis_1e-16_ohm_m2": 8.44, "resistivity_times_mean_free_path_along_worst_axis_1e-16_ohm_m2": 10.8, "spin_polarisation_of_current_percent": 79}, "structure": {"cell": {"a": 5.593, "c": 3.552}, "sites": [["Mn", "2a", 0, 0, 0], ["Ni", "8h", 0.195, 0.4027, 0]], "relaxed_in": "r²SCAN", "starting_structure": "a calculated one from the Alexandria database"}, "ground_state": {"method": "r²SCAN", "program": "dft", "energy_above_hull_meV_per_atom": 54, "magnetic_order": "ferromagnetic"}, "notes_on_the_results": {"notes": ["The plasma frequency is 5.46 eV in the ab plane and 5.60 along c, with a root mean square of 5.51.", "The resistivity times λ is 10.8 × 10⁻¹⁶ Ω m² in the ab plane and 8.44 along c, with a harmonic mean of 9.86.", "The mean plasma frequency is 5.20 eV for the majority spin and 1.81 eV for the minority spin, which add in squares. In these sums the two spins have 0.15 and 0.56 states per eV and atom, with root-mean-square velocities of 8.66 and 1.57 × 10⁵ m/s. With one relaxation time, the current's spin polarisation is 79%, in favour of the majority spin."]}, "run_times": {"this_property": ["r²SCAN single point with band energies, 15 runs (5 atoms, 2,048 k-points, spin-polarised): from 12 s (bands at 181 k-points) to 18 s (bands at 589 k-points) on 16 vCPUs, summing to 3.9 min.", "BoltzTraP2, band interpolation and Boltzmann transport, 3 runs (5 atoms, 12 bands): from 20 s (181 irreducible k-points) to 32 s (1,352 irreducible k-points) on 4 vCPUs (AMD EPYC), summing to 76 s.", "BoltzTraP2, band interpolation and Boltzmann transport (5 atoms, 12 bands, 4,122 irreducible k-points): 80 s on 32 vCPUs (Intel Xeon).", "Together these used 1.8 vCPU-hours."]}}